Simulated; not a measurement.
{"title": "Dissociative adsorption, on bare Cu(111): N₂H₄ dissociates at a bond to H", "sort": "dissociative adsorption", "process": "Steps of this sort occur in chemical vapour and atomic layer deposition. These molecules and this surface are one of many combinations that were calculated for comparison, and need not be a working process.", "equation": "N₂H₄ → NHNH₂* + H*", "notation": "A star marks what is bound to the surface.", "surface": "bare Cu(111)", "molecules": ["N₂H₄, hydrazine"], "series": [{"series": "on several surfaces: N₂H₄ dissociates at a bond to H", "what_changes": "the surface", "here": "bare Cu(111)"}, {"series": "on bare Cu(111): HY dissociates at a bond to H", "what_changes": "the molecule HY", "here": "N₂H₄"}], "method": {"slab": "The slab was cut from the bulk crystal, with 4 atomic layers. The lowest 2 are held at the bulk's places. The cell has r²SCAN+rVV10's own lattice constants. For this record DFT relaxed all but the 32 held atoms of the slab's 64 (Cu₆₄), in a periodic cell of 10.07 by 10.07 Å at 120° (0.88 nm²) that is 22.5 Å high.", "dft": "Plane-wave PAW DFT in our DFT code, with a cutoff of 510 eV (around which the plane waves fade out), a 4×4 mesh of k-points shifted from Γ by 0.5 and 0.5 of a step, Gaussian smearing of 0.2 eV and a dipole correction. Each gas is one molecule in a box, at the same cutoff. Structures were converged on r²SCAN+rVV10's own forces, to 0.03 eV/Å unless a doubt says otherwise, by our optimiser, in which a learned potential only chooses the next point. Each energy is then a single point with a search for lower electronic states, magnetic ones included. The values in rev-vdW-DF2 and RPBE are such single points on r²SCAN+rVV10's structures, and not those methods' own minima or saddles. RPBE has no dispersion term, so can put a state that dispersion binds, as it does a large adsorbed molecule, far too high.", "search": "Paths were searched with the potential PET-MAD (PET-MAD-S 1.6, learned from r²SCAN without spin), with D3(BJ) added. From 2 choices of reacting atoms it relaxed 216 poses with the bonds half made, tried to climb from 29 of them to saddles, and drove the bonds from 20 other starts, and found 41 paths, repeats included. The choices were of these sorts: over one Cu atom; with the molecule's H brought to a Cu atom bonded to nine Cu, and its N to a Cu atom bonded to nine Cu. A second learned potential made 149 further searches for saddles and relaxed 200 poses of the adsorbed gas. The path that is given began as the second potential's proposal. 9 of the lowest paths were then tried in DFT. The record gives one that runs downhill from the gas if there is one, and otherwise the lowest, preferring those without side reactions. Each saddle has a negative curvature in DFT, and was followed down on both sides. A lower path, or another reaction altogether, may exist. Any barrier between the gas and the path's start wasn't searched for in DFT.", "zero_point_terms": "They are harmonic, from the vibrations of 7 atoms at and around the reacting bonds, with all the others held. Each is for r²SCAN+rVV10's own states, and needn't suit a method whose value is between others.", "warnings": "The optimiser's points go through the program's interface for dynamics, which can warn of a trajectory's energy whenever the search jumps to an unrelated structure. A real change of electronic state at a given structure shows against its single point, and is then listed as a doubt."}, "known_errors": ["This sort of step missed our check against measurements. Against 10 barriers from the gas to the dissociation of H₂, CH₄ and NH₃ on elemental metals, derived from experiments, r²SCAN+rVV10 was off by 0.34 eV on average (55% of their mean size), and too low in 9. Of 24 differences over 0.3 eV between those cases, r²SCAN+rVV10 had the right sign in 24, and was off by 0.26 eV (35%) on average. Most of the references are for a rigid face, where ours relaxes. That of H₂ on Ru is on the way in from the gas, where ours is a later saddle. No precursor was checked.", "In 97 random steps of this kind, searched with one potential, a second search with twice the tries found a path more than 0.1 eV lower, or one with no barrier, in 16, where barriers averaged 0.9 eV. Three slower ones hadn't ended, and neither search can find a mechanism that wasn't among its routes.", "On our structures, mostly of non-metals, VASP's single points repeated 133 of r²SCAN+rVV10's barriers to 0.008 eV on average (1% of their mean size), and 159 reaction energies to 0.012 eV (1%). A finer k-mesh moved such values by under 0.01 eV on average (under 1%), and by 0.17 eV at most.", "Energies are electronic ones, extrapolated to no smearing, with no zero-point, thermal or entropy terms and no spin–orbit coupling. They hold for this slab and coverage, and the slab's size wasn't varied for this case."], "reacting_bonds": {"site_and_mechanism": "over one Cu atom", "bonds_to_break": ["H67–N65"], "pairs_that_the_search_drew_together": ["H67–Cu60", "N65–Cu60"]}, "outcome": "One saddle was found on the path.", "values": [{"quantity": "barrier", "definition": "The energy of the saddle less that of the path's start.", "eV": {"r²SCAN+rVV10": 1.25, "rev-vdW-DF2": 1.25, "RPBE": 1.33}, "agreement": "The slab's 2 methods with dispersion span 0.00 eV, or 0% of r²SCAN+rVV10's value.", "zero_point_term_to_add_eV": {"r²SCAN+rVV10": -0.25}}, {"quantity": "saddle's energy from the gas", "definition": "The energy of the saddle less that of the reactants apart. It's negative where the saddle lies below the gas's level.", "eV": {"r²SCAN+rVV10": 0.27, "rev-vdW-DF2": 0.5, "RPBE": 1.37}, "agreement": "The slab's 2 methods with dispersion agree on the sign, and span 0.23 eV, or 85% of r²SCAN+rVV10's value. RPBE, without dispersion, has the same sign as r²SCAN+rVV10.", "zero_point_term_to_add_eV": {"r²SCAN+rVV10": -0.18}}, {"quantity": "reverse barrier", "definition": "The energy of the saddle less that of the path's end.", "eV": {"r²SCAN+rVV10": 1.32, "rev-vdW-DF2": 1.12, "RPBE": 1.0}, "agreement": "The slab's 2 methods with dispersion span 0.20 eV, or 15% of r²SCAN+rVV10's value.", "zero_point_term_to_add_eV": {"r²SCAN+rVV10": -0.1}}, {"quantity": "largest rise", "definition": "Each method's own largest rise from one state to a later one, between the reactants and the products, among the states that it calculated. In r²SCAN+rVV10 it's from the path's start to the saddle.", "eV": {"r²SCAN+rVV10": 1.25, "rev-vdW-DF2": 1.25, "RPBE": 1.37}, "agreement": "The slab's 2 methods with dispersion span 0.00 eV, or 0% of r²SCAN+rVV10's value.", "zero_point_term_to_add_eV": {"r²SCAN+rVV10": -0.25}}, {"quantity": "adsorption energy", "definition": "The energy of the path's start less that of the reactants apart. It's negative where the gas binds, before it reacts. Only places near the reacting sites were searched.", "eV": {"r²SCAN+rVV10": -0.98, "rev-vdW-DF2": -0.75, "RPBE": 0.04}, "agreement": "The slab's 2 methods with dispersion agree on the sign, and span 0.23 eV, or 23% of r²SCAN+rVV10's value. RPBE, without dispersion, has the opposite sign to r²SCAN+rVV10.", "zero_point_term_to_add_eV": {"r²SCAN+rVV10": 0.07}}, {"quantity": "reaction energy", "definition": "The energy of the path's end less that of the reactants apart. It's negative where the step releases energy. The product is the minimum in which this path ends, and may not be the lowest.", "eV": {"r²SCAN+rVV10": -1.05, "rev-vdW-DF2": -0.62, "RPBE": 0.37}, "agreement": "The slab's 2 methods with dispersion agree on the sign, and span 0.43 eV, or 41% of r²SCAN+rVV10's value. RPBE, without dispersion, has the opposite sign to r²SCAN+rVV10.", "zero_point_term_to_add_eV": {"r²SCAN+rVV10": -0.08}}], "rate_constants": {"about": "log₁₀ of rates in s⁻¹ over one saddle at one site, by harmonic transition-state theory. Each takes its method's energies, and r²SCAN+rVV10's quantum vibrations of the atoms that the zero-point terms cover, with those under 50 cm⁻¹ raised to that. The spread is that of the methods with dispersion. It isn't the whole error, since tunnelling, other paths, anharmonic motion and the other atoms' entropy are left out. None is given where a barrier is too low for the theory, or from a molecule that the method binds by under 3kT. They haven't been checked against measurements, and aren't rates of growth or etching.", "tables": [{"of": "From the gas over the saddle. It's for a free site and an ideal gas at 1 Torr, and holds while adsorbed molecules mostly desorb again. None is given where they would mostly fill the site.", "rates": [{"celsius": 100, "log10_per_second": {"r²SCAN+rVV10": null, "rev-vdW-DF2": -3.3, "RPBE": -15.0}}, {"celsius": 200, "log10_per_second": {"r²SCAN+rVV10": 0.2, "rev-vdW-DF2": -2.3, "RPBE": -11.5}, "spread_in_decades": 2.5}, {"celsius": 300, "log10_per_second": {"r²SCAN+rVV10": 0.5, "rev-vdW-DF2": -1.6, "RPBE": -9.2}, "spread_in_decades": 2.1}, {"celsius": 400, "log10_per_second": {"r²SCAN+rVV10": 0.7, "rev-vdW-DF2": -1.0, "RPBE": -7.5}, "spread_in_decades": 1.7}]}, {"of": "From the path's start over the saddle. The molecule can desorb instead, so this doesn't rank gases by how readily they react.", "rates": [{"celsius": 100, "log10_per_second": {"r²SCAN+rVV10": -1.0, "rev-vdW-DF2": -0.9, "RPBE": null}, "spread_in_decades": 0.1}, {"celsius": 200, "log10_per_second": {"r²SCAN+rVV10": 1.9, "rev-vdW-DF2": 2.0, "RPBE": null}, "spread_in_decades": 0.1}, {"celsius": 300, "log10_per_second": {"r²SCAN+rVV10": 3.9, "rev-vdW-DF2": 3.9, "RPBE": null}, "spread_in_decades": 0.0}, {"celsius": 400, "log10_per_second": {"r²SCAN+rVV10": 5.3, "rev-vdW-DF2": 5.3, "RPBE": null}, "spread_in_decades": 0.0}]}, {"of": "Backwards from the path's end over the saddle.", "rates": [{"celsius": 100, "log10_per_second": {"r²SCAN+rVV10": -3.2, "rev-vdW-DF2": -0.6, "RPBE": 1.0}, "spread_in_decades": 2.6}, {"celsius": 200, "log10_per_second": {"r²SCAN+rVV10": 0.4, "rev-vdW-DF2": 2.5, "RPBE": 3.8}, "spread_in_decades": 2.1}, {"celsius": 300, "log10_per_second": {"r²SCAN+rVV10": 2.8, "rev-vdW-DF2": 4.5, "RPBE": 5.6}, "spread_in_decades": 1.7}, {"celsius": 400, "log10_per_second": {"r²SCAN+rVV10": 4.5, "rev-vdW-DF2": 5.9, "RPBE": 6.8}, "spread_in_decades": 1.4}]}]}, "notes": ["A separate search over sites and conformers found no product of this equation alone that lies more than 0.05 eV below this path's."], "states": {"about": "All of these are r²SCAN+rVV10's, unless a key names another method. An atom's number is its place in the cell, and a bonded neighbour is any atom within about 1.3 times the sum of the covalent radii, which at a saddle can be a mere contact. Energies count from the surface before the step, with any arriving gas far away. An imaginary wavenumber is from DFT's curvature along a direction that the optimiser's model gave, so its size is a lower limit. Stiff vibrations are the harmonic ones above 1300 cm⁻¹, of the atoms around the reacting bonds alone. Where a molecule has no bound empty level, its LUMO is a state of its box. A d band's centre is taken from 10 eV below the Fermi level to 5 eV above. The dipole is the whole cell's, and is positive where its positive end is on top.", "in_order": [{"state": "the surface before the step", "is": "a minimum", "bonded_neighbours_Å": {"Cu60": "9 Cu at 2.50 to 2.52"}, "bader_charges_e": {"Cu60": -0.03}, "work_function_eV": 4.93, "d_band_centres_from_the_fermi_level_eV": {"Cu60": -2.64}, "dipole_e_Å": 0.0}, {"state": "the arriving gas", "is": "a molecule of N₂H₄", "lengths_Å": {"H67–N65": 1.02}, "stiff_vibrations_per_cm": [1305, 1338, 1673, 1686, 3441, 3453, 3547, 3556], "bonded_neighbours_Å": {"N65": "H68 1.01, H67 1.02, N66 1.43", "H67": "N65 1.02"}, "bader_charges_e": {"N65": -0.69, "H67": 0.33}, "homo_lumo_gap_eV": {"r²SCAN+rVV10": 5.77}}, {"state": "the path's start", "is": "a minimum", "energy_eV": -0.98, "lengths_Å": {"H67–N65": 1.02, "H67–Cu60": 2.54, "N65–Cu60": 2.16}, "stiff_vibrations_per_cm": [1381, 1619, 1631, 3377, 3380, 3470, 3477], "bonded_neighbours_Å": {"Cu60": "N65 2.16, 9 Cu at 2.50 to 2.61", "N65": "H68 1.02, H67 1.02, N66 1.45, Cu60 2.16", "H67": "N65 1.02"}, "bader_charges_e": {"Cu60": 0.14, "N65": -0.73, "H67": 0.4, "sum over the atoms from the gas": 0.11}, "work_function_eV": 3.35, "dipole_e_Å": 0.77, "other_bonds_since_the_reactants": "Cu59–N66 formed"}, {"state": "the saddle", "is": "a saddle", "energy_eV": 0.27, "lengths_Å": {"H67–N65": 1.64, "H67–Cu60": 1.78, "N65–Cu60": 2.0}, "imaginary_wavenumber_per_cm": 951, "stiff_vibrations_per_cm": [1359, 1615, 3384, 3450, 3469], "bonded_neighbours_Å": {"Cu60": "H67 1.78, N65 2.00, 9 Cu at 2.49 to 2.65", "N65": "H68 1.02, N66 1.43, Cu60 2.00", "H67": "Cu55 1.76, Cu60 1.78"}, "bader_charges_e": {"Cu60": 0.24, "N65": -0.69, "H67": -0.06, "sum over the atoms from the gas": -0.35}, "work_function_eV": 3.87, "dipole_e_Å": 0.52, "other_bonds_since_the_reactants": "Cu55–H67 and Cu59–N66 formed"}, {"state": "the path's end", "is": "a minimum", "energy_eV": -1.05, "lengths_Å": {"H67–N65": 2.87, "H67–Cu60": 1.8, "N65–Cu60": 2.01}, "stiff_vibrations_per_cm": [1360, 1616, 3377, 3451, 3469], "bonded_neighbours_Å": {"Cu60": "H67 1.80, N65 2.01, 9 Cu at 2.49 to 2.71", "N65": "H68 1.02, N66 1.45, Cu64 1.95, Cu60 2.01", "H67": "Cu56 1.69, Cu55 1.70, Cu60 1.80"}, "bader_charges_e": {"Cu60": 0.28, "N65": -0.8, "H67": -0.32, "sum over the atoms from the gas": -0.73}, "work_function_eV": 3.86, "dipole_e_Å": 0.53, "other_bonds_since_the_reactants": "Cu55–H67, Cu56–H67, Cu59–N66 and Cu64–N65 formed"}]}, "structures": {"about": "Positions in Å of the reacting groups and the atoms that hold them, with the vacuum along +z. The slab is periodic in its plane, so two bonded atoms may be printed a cell apart. The minima and saddles are r²SCAN+rVV10's.", "the path's start": "Cu55 4.97 1.42 12.07; Cu56 3.74 3.63 12.12; Cu59 7.55 1.42 12.24; Cu60 6.27 3.68 12.23; Cu64 8.84 3.67 12.07; N65 6.38 3.05 14.30; N66 7.43 2.05 14.30; H67 5.50 2.56 14.38; H68 6.47 3.69 15.08; H69 7.35 1.42 15.09; H70 8.32 2.55 14.38", "the saddle": "Cu55 4.95 1.43 12.10; Cu56 3.76 3.61 12.17; Cu59 7.56 1.41 12.24; Cu60 6.29 3.71 12.23; Cu64 8.84 3.66 12.10; N65 6.45 3.14 14.14; N66 7.15 1.90 14.22; H67 5.14 2.78 13.21; H68 5.89 3.32 14.97; H69 6.62 1.18 14.71; H70 8.03 2.04 14.71", "the path's end": "Cu55 4.99 1.45 12.14; Cu56 3.75 3.64 12.17; Cu59 7.56 1.34 12.19; Cu60 6.25 3.70 12.29; Cu64 8.86 3.70 12.21; N65 7.64 3.45 13.72; N66 7.57 2.05 14.11; H67 4.91 2.84 13.12; H68 7.64 4.05 14.54; H69 6.71 1.86 14.63; H70 8.37 1.79 14.68"}, "run_times": ["search for the step's paths with the learned potential PET-MAD and D3(BJ) (70 atoms): 1,129 s on 16 vCPUs (AMD EPYC).", "first guesses at the step's saddles with the learned potential PET-MAD and D3(BJ) (70 atoms): 218 s on 16 vCPUs (AMD EPYC).", "searches for saddles and their ends with a learned potential, and not DFT, 3 runs (70 atoms): 12 to 95 s each on one shared H100.", "turning groups about their bonds, with no energies: 2 s on 4 vCPUs (AMD EPYC).", "relaxations with a learned potential, and not DFT, 2 runs (70 atoms): 21 to 40 s each on one shared H100.", "checks of the proposed structures with the learned potential PET-MAD and D3(BJ), 2 runs (70 atoms): 17 to 81 s each on 8 vCPUs (AMD EPYC).", "r²SCAN+rVV10 relaxation in our DFT code, with the learned potential PET-MAD choosing the steps, 8 runs (64 to 70 atoms): 60 to 348 s each on 16 vCPUs (AMD EPYC, Intel Xeon).", "r²SCAN+rVV10 single point in our DFT code, with a search for lower electronic states, 11 runs (64 to 70 atoms): 388 to 1,748 s each on 16 vCPUs (AMD EPYC, Intel Xeon, Intel Xeon 6975P-C).", "r²SCAN+rVV10 relaxation of a molecule in our DFT code, with the learned potential PET-MAD choosing the steps (6 atoms): 12 s on 8 vCPUs (AMD EPYC).", "r²SCAN+rVV10 single point of a molecule in our DFT code, with a search for lower electronic states (6 atoms): 12 s on 8 vCPUs (AMD EPYC).", "r²SCAN+rVV10 search for saddles and their ends in our DFT code, with the learned potential PET-MAD choosing the steps (70 atoms): 11,994 s on 16 vCPUs (Intel Xeon).", "search for the lowest product with the learned potential PET-MAD and D3(BJ) (70 atoms): 230 s on 16 vCPUs (Intel Xeon).", "rev-vdW-DF2 single point of a molecule in our DFT code, with a search for lower electronic states (6 atoms): 9 s on 8 vCPUs (AMD EPYC).", "RPBE single point of a molecule in our DFT code, with a search for lower electronic states (6 atoms): 5 s on 8 vCPUs (AMD EPYC).", "rev-vdW-DF2 single point in our DFT code, with a search for lower electronic states (64 atoms): 186 s on 16 vCPUs (AMD EPYC).", "RPBE single point in our DFT code, with a search for lower electronic states (64 atoms): 213 s on 16 vCPUs (AMD EPYC).", "rev-vdW-DF2 single points on 3 structures in our DFT code, with a search for lower electronic states (70 atoms): 1,887 s on 16 vCPUs (AMD EPYC).", "RPBE single points on 3 structures in our DFT code, with a search for lower electronic states (70 atoms): 1,184 s on 16 vCPUs (AMD EPYC).", "r²SCAN+rVV10 force constants by finite differences in our DFT code, 4 runs (64 to 70 atoms): 154 to 3,362 s each on 16 vCPUs (AMD EPYC, Intel Xeon).", "r²SCAN+rVV10 force constants by finite differences in our DFT code (6 atoms): 61 s on 8 vCPUs (AMD EPYC)."]}